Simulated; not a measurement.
{"formula": "Pd2O2F3", "space_group": "C2/c", "property": "band gap", "method": {"name": "HSE06, without phonons or spin–orbit coupling", "program": "dft", "known_error": "In our tests HSE06 left no gap in two magnets that are measured to have one of about 1 eV or more."}, "notes": ["The calculation keeps the crystal's symmetry, so it could miss a gap that needs orbitals or charges to order, or atoms to pair.", "Spin–orbit coupling, which is left out, can open a gap in a partly filled 4d or 5d shell.", "The remaining notes are on the crystal's structure and ground state.", "Without a U, r²SCAN can turn an insulating oxide or halide with moments into a metal.", "r²SCAN can give a metal moments that are too large, or that the real one lacks, and can choose the wrong order."], "structure": {"cell": {"a": 12.602, "b": 4.668, "c": 5.512, "beta": 101.16}, "sites": [["Pd", "8f", 0.1501, 0.2411, 0.2915], ["O", "8f", 0.1996, 0.1055, 0.6381], ["F", "4e", 0, 0.0677, 0.25], ["F", "8f", 0.0978, 0.4124, 0.9526]], "relaxed_in": "r²SCAN", "starting_structure": "a guess, made by putting other elements into another crystal's structure, and relaxing or resizing it with learned potentials"}, "values": {"band_gap_eV": 0.0, "sizes_of_the_largest_moments_within_atomic_spheres_μB": {"Pd": 0.4}}, "ground_state": {"method": "r²SCAN", "program": "dft", "energy_above_hull_meV_per_atom": 0, "band_gap_eV": 0.0, "magnetic_order": "antiferromagnetic"}, "notes_on_the_results": {"notes": ["The valence and conduction bands overlap, by at least 0.58 eV."]}, "run_times": {"this_property": ["HSE06 single point with band energies (28 atoms, 50 k-points, bands at 10 k-points, spin-polarised): 38 min on 16 vCPUs (AMD EPYC).", "HSE06 single point with band energies (28 atoms, 50 k-points, bands at 10 k-points, spin-polarised): 9.1 min on 32 vCPUs (AMD EPYC).", "PBEsol+U single point, 6 runs (28 atoms, 9 k-points, spin-polarised): 11 to 22 s each on 4 vCPUs (AMD EPYC), summing to 1.7 min.", "PBEsol+U search for the lowest filling of the orbitals (28 atoms, 9 k-points, spin-polarised, light settings): 2.4 min on 4 vCPUs (AMD EPYC).", "Together these used 15 vCPU-hours."]}}